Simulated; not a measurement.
{"formula": "Lu2Se3", "space_group": "Fddd", "property": "spin–orbit splittings at the band edges", "method": {"name": "r²SCAN with spin–orbit coupling", "program": "dft", "known_error": "In our tests on 11 semiconductors with no atom heavier than tellurium, r²SCAN's split-off energies were typically 5% under the measured ones (in Carrier and Wei, arXiv:cond-mat/0403409), while its gaps are usually too narrow, and its spin splittings have had only one test against measurement (Sakano et al., arXiv:1205.3005)."}, "notes": ["The bands, and so the gap, were made self-consistent with spin–orbit coupling, with no atom moved.", "The crystal has an inversion, which with time reversal keeps every level twofold, so no band's spins are split.", "Coordinates of k are in the reciprocal axes of the conventional cell.", "The remaining notes are on the crystal's structure and ground state.", "The gap in r²SCAN+rVV10 is typically 20 to 30% too narrow, by our tests."], "caution": "The crystal's structure or ground state is in some doubt; see the notes after the results.", "values": {"r²SCAN_gap_without_the_coupling_eV": 1.54, "r²SCAN_gap_with_the_coupling_eV": 1.39, "valence_top_at": "Γ", "conduction_bottom_at": "zone-boundary point k = (0, 1, 0)", "valence_split_off_energy_eV": 0.46, "valence_spin_splitting_meV": 0, "valence_spin_splitting_coefficient_α_eV_Å": 0, "conduction_spin_splitting_meV": 0, "conduction_spin_splitting_coefficient_α_eV_Å": 0}, "structure": {"origin_choice": 2, "cell": {"a": 7.962, "b": 11.194, "c": 23.798}, "sites": [["Lu", "16g", 0.125, 0.125, 0.0413], ["Lu", "16g", 0.125, 0.125, 0.3771], ["Se", "16e", 0.3709, 0.125, 0.125], ["Se", "32h", 0.1198, 0.3734, 0.2068]], "relaxed_in": "r²SCAN+rVV10", "starting_structure": "a calculated one from the Materials Project"}, "ground_state": {"method": "r²SCAN+rVV10", "program": "dft", "energy_above_hull_meV_per_atom": 0, "magnetic_order": "none"}, "notes_on_the_results": {"notes": ["Without the coupling, the valence edge at Γ has three levels within 18 meV. With it, the second pair of levels there lies 5.6 meV lower than the first, and the third 465 meV lower. That fits one threefold level which the crystal field has split, with a split-off energy of 462 meV, though the levels' orbitals weren't examined.", "Without the coupling, the conduction edge isn't a threefold level that lies clear of the other bands, so it gets no split-off energy.", "The remaining notes are on the crystal's structure and ground state.", "Learned potentials relaxed some other structures of this formula and put them higher, and DFT didn't calculate them, so one may still be lower."]}, "run_times": {"this_property": ["r²SCAN single point (20 atoms, 25 k-points): 18 s on 4 vCPUs (AMD EPYC).", "r²SCAN single point (20 atoms, 96 k-points): 17 s on 16 vCPUs (AMD EPYC).", "r²SCAN single point with band energies (20 atoms, 25 k-points, bands at 27 k-points): 16 s on 16 vCPUs (AMD EPYC).", "r²SCAN single point with band energies (20 atoms, 25 k-points, bands at 15 k-points): 35 s on 4 vCPUs (AMD EPYC).", "r²SCAN+SOC single point with band energies (20 atoms, 25 k-points, with a search for the band edges over many further k-points): 66 s on 16 vCPUs (AMD EPYC).", "Together these used 30 vCPU-minutes."]}}